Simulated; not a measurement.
{"formula": "Cu5Au2Zn", "space_group": "I4/mmm", "property": "electric field gradients and quadrupole couplings", "method": {"name": "r²SCAN", "program": "dft", "known_error": "These runs use's own PAW data, which differ from the ground state's."}, "notes": ["The gradients are for atoms at rest. Vzz is the tensor's principal value of largest size. A coupling is the size of eQVzz/h, for the isotope's tabulated quadrupole moment Q (Stone, IAEA, INDC(NDS)-0833, 2021). A site's number counts its element's sites in the structure's order.", "Spin–orbit coupling is left out, which can move the gradients at and beside Au. In our tests it moved some heavy elements' by next to nothing, and Bi's in Bi₂Se₃ by over half."], "caution": "Some of these results are doubtful; see the notes after them.", "structure": {"cell": {"a": 4.265, "c": 11.632}, "sites": [["Cu", "2a", 0, 0, 0], ["Cu", "8g", 0, 0.5, 0.1126], ["Au", "4e", 0, 0, 0.2489], ["Zn", "2b", 0, 0, 0.5]], "relaxed_in": "r²SCAN", "starting_structure": "a calculated one from the Alexandria database"}, "values": {"sites": {"Cu1": {"Vzz_1e21_V_per_m2": -0.35, "asymmetry": 0.0, "isotope": "63Cu", "quadrupole_coupling_size_MHz": 1.87, "highest_NQR_line_MHz": 0.937}, "Cu2": {"Vzz_1e21_V_per_m2": 1.32, "asymmetry": 0.41, "isotope": "63Cu", "quadrupole_coupling_size_MHz": 7.01, "highest_NQR_line_MHz": 3.6}, "Au": {"Vzz_1e21_V_per_m2": -1.39, "asymmetry": 0.0, "Vzz_axis": "along c (along its bonds to Cu and Zn)", "isotope": "197Au", "quadrupole_coupling_size_MHz": 18.3, "highest_NQR_line_MHz": 9.16}, "Zn": {"Vzz_1e21_V_per_m2": 1.15, "asymmetry": 0.0, "isotope": "67Zn", "quadrupole_coupling_size_MHz": 3.4, "highest_NQR_line_MHz": 1.02}}}, "ground_state": {"method": "r²SCAN", "program": "dft", "energy_above_hull_meV_per_atom": 35, "magnetic_order": "none"}, "notes_on_the_results": {"notes": ["At Au, a coarser mesh of k-points changes the gradient by 15%.", "By Löwdin's projections in the DFT code, Au's d orbitals hold 9.77 electrons, and dxy + dx²−y² − (dxz + dyz)/2 − dz² is +0.01, with z along the axis of Vzz. These counts move charge from anions to cations, so they compare only between sites with like neighbours, and to about 0.03 electron. A positive imbalance makes Vzz more positive, but uneven p orbitals, which aren't counted, often outweigh it.", "The gradient at Au is less sure than the known error says. Those of linear gold(I) were 11 to 38% too small, and those of square-planar gold(III) up to 1.9 mm/s off, most of all where the measured one is near zero.", "At Cu1, Cu2 and Zn, a coarser mesh of k-points may change the gradient by up to a quarter, or by 0.04 × 10²¹ V/m² where it is small.", "The remaining notes are on the crystal's structure and ground state.", "The crystal's relaxation moved far from the starting structure."]}, "run_times": {"this_property": ["r²SCAN single point with electric field gradients (8 atoms, 4,000 k-points): 48 s on 4 vCPUs (Intel Xeon).", "r²SCAN single point with electric field gradients on a coarser k-mesh as a check (8 atoms, 1,944 k-points): 32 s on 4 vCPUs (Intel Xeon).", "r²SCAN single point (8 atoms, 864 k-points): 36 s on 4 vCPUs (Intel Xeon).", "Together these used 7.7 vCPU-minutes."]}}